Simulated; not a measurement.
{"formula": "Sr2ScGaS5", "space_group": "Cmc2_1", "property": "phonon spectrum", "method": {"name": "harmonic phonons by finite displacements in r²SCAN", "program": "The DFT code for the forces and phonopy 4.13 for the dynamical matrices, with our own scripts for the force constants, their interpolation and the sums", "known_error": "In our tests of r²SCAN on insulators without moments, the highest optical frequency at Γ, without any longitudinal shift, was typically 1.3% from the measured one (91 crystals) and the entropy at 298 K 1.2% (62), with nine in ten within about 6 and 4%, but one soft polar mode was 30% too low. Those tests had phonopy's usual interpolation, and not this one, which hasn't been tested against measurement. It's least sure for the softest sound waves, which it can make too stiff or too soft, and so for the displacements, above all in layers, chains or molecules."}, "notes": ["The force constants are from frozen waves at 6 distinct wavevectors, on a superlattice that is at least 7 Å across.", "The LO–TO splitting is from Born charges and ε∞ found by perturbation theory with r²SCAN.", "The optical frequencies at Γ are without the shift of the longitudinal modes.", "On a superlattice under 10 Å across the displacements may be off by 5% or more, since it has few of the long waves on which they rest.", "The sums over the modes are given whether or not the crystal survives to each temperature, and leave out anharmonicity and thermal expansion.", "An instability between the calculated wavevectors could be missed, as could a weak one to a uniform strain.", "The Debye temperature is that of a Debye spectrum with the same mean frequency, and can lie far from the usual one, which rests on the sound waves.", "Wavevectors q are in the reciprocal axes of the conventional cell. After ≡ comes the shortest equivalent one.", "The remaining notes are on the crystal's structure and ground state.", "The gap in r²SCAN is typically 20 to 30% too narrow, by our tests."], "structure": {"cell": {"a": 3.861, "b": 17.436, "c": 12.265}, "sites": [["Sr", "4a", 0, 0.1177, 0], ["Sr", "4a", 0, 0.1299, 0.3634], ["Sc", "4a", 0, 0.2101, 0.6566], ["Ga", "4a", 0, 0.4404, 0.2476], ["S", "4a", 0, 0.0502, 0.6421], ["S", "4a", 0, 0.2919, 0.0191], ["S", "4a", 0, 0.3131, 0.3046], ["S", "4a", 0, 0.3509, 0.678], ["S", "4a", 0, 0.4989, 0.9062]], "relaxed_in": "r²SCAN", "starting_structure": "a calculated one from the Alexandria database"}, "values": {"has_imaginary_modes": false, "highest_frequency_cm-1": 409, "optical_frequencies_at_gamma_cm-1": [57, 64, 66, 74, 79, 88, 89, 89, 90, 97, 100, 104, 106, 115, 120, 122, 125, 138, 138, 159, 173, 173, 177, 184, 187, 188, 192, 198, 202, 204, 204, 224, 225, 233, 235, 240, 251, 272, 281, 292, 294, 300, 301, 314, 315, 320, 321, 327, 352, 388, 406], "highest_longitudinal_frequency_at_gamma_cm-1": 408, "frequencies_at_zone_boundary_cm-1": {"q = (1, 0, 0) ≡ (0, 1, 0)": [34, 52, 54, 56, 56, 63, 77, 80, 82, 82, 83, 90, 93, 94, 101, 105, 118, 122, 126, 130, 137, 143, 161, 173, 176, 176, 182, 184, 185, 189, 202, 203, 204, 206, 227, 233, 234, 235, 245, 257, 272, 287, 290, 292, 300, 301, 315, 318, 325, 341, 341, 375, 388, 409], "q = (0, 0, 1/2)": [35, 35, 44, 44, 58, 58, 80, 80, 86, 86, 86, 86, 100, 100, 103, 103, 117, 117, 127, 127, 147, 147, 164, 164, 175, 175, 186, 186, 190, 190, 203, 203, 204, 204, 227, 227, 234, 234, 251, 251, 280, 280, 294, 294, 301, 301, 317, 317, 321, 321, 349, 349, 404, 404], "q = (1, 0, 1/2) ≡ (0, 1, 1/2)": [43, 43, 57, 57, 65, 65, 67, 67, 82, 82, 91, 91, 100, 100, 105, 105, 120, 120, 120, 120, 142, 142, 165, 165, 175, 175, 183, 183, 187, 187, 203, 203, 204, 204, 233, 233, 234, 234, 250, 250, 283, 283, 288, 288, 301, 301, 314, 314, 332, 332, 356, 356, 403, 403], "q = (1/2, 1/2, 0)": [66, 68, 80, 82, 94, 95, 103, 104, 105, 112, 116, 117, 123, 127, 138, 141, 145, 149, 155, 161, 165, 165, 173, 176, 180, 182, 196, 203, 208, 211, 218, 219, 225, 229, 235, 236, 236, 244, 248, 250, 275, 276, 281, 282, 294, 295, 314, 315, 318, 319, 333, 333, 378, 383], "q = (1/2, 1/2, 1/2)": [67, 67, 81, 81, 95, 95, 104, 104, 109, 109, 115, 115, 125, 125, 138, 138, 147, 147, 160, 160, 165, 165, 175, 175, 181, 181, 200, 200, 208, 208, 219, 219, 227, 227, 235, 235, 241, 241, 249, 249, 275, 275, 282, 282, 295, 295, 314, 314, 318, 318, 333, 333, 380, 380]}, "dispersion_cm-1": {"(ζ, 0, 0)": {"ζ = 0": [0, 0, 0, 57, 64, 66, 74, 79, 88, 89, 89, 91, 97, 100, 104, 106, 115, 120, 122, 125, 138, 138, 159, 173, 173, 179, 187, 188, 190, 192, 198, 202, 204, 215, 224, 225, 235, 240, 251, 272, 281, 283, 292, 295, 301, 314, 315, 320, 321, 327, 352, 356, 388, 406], "ζ = 1/2*": [66, 68, 80, 81, 94, 95, 103, 104, 105, 113, 115, 117, 124, 125, 139, 140, 146, 148, 155, 162, 164, 166, 173, 176, 180, 182, 196, 203, 209, 210, 219, 219, 226, 228, 233, 235, 241, 243, 248, 250, 275, 276, 281, 281, 294, 295, 314, 315, 318, 319, 333, 333, 378, 383], "ζ = 1": [34, 52, 54, 56, 56, 63, 77, 80, 82, 82, 83, 90, 93, 94, 101, 105, 118, 122, 126, 130, 137, 143, 161, 173, 176, 176, 182, 184, 185, 189, 202, 203, 204, 206, 227, 233, 234, 235, 245, 257, 272, 287, 290, 292, 300, 301, 315, 318, 325, 341, 341, 375, 388, 409]}, "(0, ζ, 0)": {"ζ = 0": [0, 0, 0, 57, 64, 68, 74, 79, 89, 89, 90, 92, 97, 103, 104, 107, 115, 120, 124, 125, 138, 142, 159, 173, 176, 177, 185, 188, 188, 192, 198, 202, 204, 204, 224, 233, 233, 235, 251, 262, 272, 288, 292, 297, 300, 301, 314, 315, 320, 327, 344, 375, 388, 408], "ζ = 1/2*": [24, 30, 40, 53, 64, 68, 74, 76, 83, 84, 91, 91, 94, 102, 103, 108, 117, 119, 121, 131, 138, 143, 160, 173, 176, 176, 185, 185, 188, 189, 201, 202, 204, 205, 226, 233, 233, 234, 249, 260, 271, 289, 291, 292, 300, 301, 314, 316, 325, 333, 343, 375, 388, 409], "ζ = 1": [34, 52, 54, 56, 56, 63, 77, 80, 82, 82, 83, 90, 93, 94, 101, 105, 118, 122, 126, 130, 137, 143, 161, 173, 176, 176, 182, 184, 185, 189, 202, 203, 204, 206, 227, 233, 234, 235, 245, 257, 272, 287, 290, 292, 300, 301, 315, 318, 325, 341, 341, 375, 388, 409]}, "(0, 0, ζ)": {"ζ = 0": [0, 0, 0, 62, 64, 66, 74, 79, 88, 89, 89, 90, 100, 103, 104, 106, 115, 120, 122, 126, 138, 149, 160, 173, 173, 177, 185, 187, 188, 192, 202, 204, 204, 205, 225, 229, 233, 235, 240, 261, 275, 281, 295, 298, 300, 301, 314, 320, 321, 322, 344, 352, 402, 406], "ζ = 1/4*": [18, 23, 30, 51, 62, 69, 73, 82, 83, 87, 89, 93, 95, 102, 104, 104, 115, 119, 124, 127, 141, 149, 160, 170, 173, 176, 185, 188, 188, 191, 202, 203, 204, 205, 226, 229, 234, 234, 243, 258, 277, 281, 294, 297, 300, 301, 315, 319, 321, 322, 346, 351, 403, 406], "ζ = 1/2": [35, 35, 44, 44, 58, 58, 80, 80, 86, 86, 86, 86, 100, 100, 103, 103, 117, 117, 127, 127, 147, 147, 164, 164, 175, 175, 186, 186, 190, 190, 203, 203, 204, 204, 227, 227, 234, 234, 251, 251, 280, 280, 294, 294, 301, 301, 317, 317, 321, 321, 349, 349, 404, 404]}}, "density_of_states": {"bin_width_cm-1": 25, "percent_of_modes": [0, 1, 6, 11, 10, 9, 8, 8, 9, 10, 4, 8, 7, 5, 1, 3, 1]}, "mean_frequency_cm-1": 196, "mean_frequency_by_element_cm-1": {"Sr": 112, "Sc": 209, "Ga": 179, "S": 230}, "debye_temperature_of_the_mean_frequency_K": 376, "widest_gap_cm-1": 0, "zero_point_energy_meV_per_atom": 36.4, "vibrational_free_energy_meV_per_atom": {"50 K": 36, "100 K": 33, "200 K": 16, "298 K": -11, "600 K": -135, "1000 K": -359}, "vibrational_entropy_J_per_K_mol_atoms": {"50 K": 2.8, "100 K": 9.6, "200 K": 21.8, "298 K": 30.5, "600 K": 47.2, "1000 K": 59.7}, "isochoric_heat_capacity_J_per_K_mol_atoms": {"50 K": 5.9, "100 K": 13.9, "200 K": 20.8, "298 K": 22.9, "600 K": 24.4, "1000 K": 24.7}, "isochoric_specific_heat_at_298_K_J_per_g_K": 0.457, "mean_on_site_force_constant_N_per_m": {"Sr": 76, "Sc": 133, "Ga": 178, "S": 112}, "rms_displacement_along_one_axis_at_298_K_Å": {"Sr": 0.104, "Sc": 0.09, "Ga": 0.093, "S": 0.094}, "rms_displacement_along_one_axis_at_0_K_Å": {"Sr": 0.045, "Sc": 0.047, "Ga": 0.044, "S": 0.052}, "rms_displacement_by_axis_at_298_K_Å": {"Sr": {"a": 0.085, "b": 0.114, "c": 0.11}, "Sc": {"a": 0.084, "b": 0.092, "c": 0.093}, "Ga": {"a": 0.086, "b": 0.098, "c": 0.095}, "S": {"a": 0.089, "b": 0.098, "c": 0.096}}}, "ground_state": {"method": "r²SCAN", "program": "dft", "energy_above_hull_meV_per_atom": 13, "magnetic_order": "none"}, "notes_on_the_results": {"notes": ["For the interpolation, each force constant, apart from the dipoles' part, which is summed by Ewald's method, is shared among its pair's periodic images, with weights that fall as the seventh power of their distance, and the shares are then adjusted to meet Born and Huang's conditions of rotational invariance and zero stress. That leaves the modes at the superlattice's own wavevectors as they were calculated.", "The zone's boundary is listed only where a wave doubles the cell. The softest mode there has 60% of its kinetic energy on Sr, 25% on S and 11% on Sc, and moves the atoms mostly along c. Sr moves furthest.", "The spectrum has no gap wider than 6 cm⁻¹.", "The dispersion's lines are in the reciprocal axes of the conventional cell, and run from Γ up to the wave that doubles the primitive cell. A point with * is interpolated, which is least sure for the lowest branches, and can make a real mode imaginary, or an imaginary one real. At ζ = 0 the longitudinal modes have their shift for that direction. On a superlattice under 10 Å across, a low mode with * can be off by half or more, as one was in our test of HfVGe."]}, "run_times": {"this_property": ["r²SCAN single point (18 atoms, 80 k-points): 33 s on 4 vCPUs (Intel Xeon).", "r²SCAN single point, 144 runs: from 10 s (18 atoms, 80 k-points) to 76 s (36 atoms, 40 k-points) on 16 vCPUs, summing to 76 min.", "r²SCAN DFPT permittivity and Born charges with their ground state (18 atoms, 40 k-points, further k-points of its own for the field's response): 45 s on 16 vCPUs (AMD EPYC).", "phonopy, phonon spectrum and thermal properties from given force constants (18 atoms): 4 s on 4 vCPUs (AMD EPYC).", "phonopy, phonon spectrum and thermal properties from given force constants (18 atoms): 19 s on 1 vCPU (Intel Xeon).", "phonopy, phonon density of states from given force constants (18 atoms): 5 s on 1 vCPU (Intel Xeon).", "phonopy, phonon dispersion from given force constants (18 atoms): 1 s on 1 vCPU (Intel Xeon).", "Together these used 20 vCPU-hours."]}}